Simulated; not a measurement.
{"formula": "CrFe2AlC", "space_group": "P4/mmm", "property": "magnetic ground state among collinear orders", "method": {"name": "r²SCAN", "program": "dft", "known_error": "On metals of V to Ni other than oxides and halides in our tests, it told rightly whether a magnet has a net moment or is an antiferromagnet in 82 of 96, made strong magnets' net moments 14% too large on average, and gave moments to 13 of 22 that have no magnetic order. Its competing phases and elements may have used any of our builds. Put on one zero, their energies agreed within 0.13 meV per atom in nine of ten, but about one magnetic run in fifty ended in another state."}, "notes": ["The moments are spins alone, and a site's is that within a sphere whose radius is about 0.4 of its atom's shortest bond.", "Moments that are too large can reverse the polarisation's sign, as they do in iron.", "r²SCAN puts the magnetic metals Cr, Fe and Co too low in energy beside many of their compounds, so one that has been made can seem unstable, most of all where that element is among its competing phases.", "In our tests r²SCAN made most magnetic metals' net moments too large, a few by over half. A weak moment can be several times too large, and even a large one may not be real."], "caution": "Some of these results are doubtful; see the notes after them.", "values": {"magnetic_order": "ferrimagnetic", "kind_of_order_is_decided_in_this_method": true, "net_moment_μB_per_formula_unit": 0.36, "magnetisation_T": 0.075, "site_moments_μB": {"Cr": 0.34, "Fe": [2.13, -2.13]}, "spin_polarisation_at_fermi_level_percent": -18, "list_of_orders": [{"order": "spins opposed in half of the Fe–Fe pairs at 2.67 Å (no moment on Cr)", "energy_meV_per_magnetic_atom": -33}, {"order": "parallel spins (1.6 μB on Cr)", "energy_meV_per_magnetic_atom": 0}, {"order": "parallel spins", "energy_meV_per_magnetic_atom": 15.9}, {"order": "spins opposed in all of the Fe–Fe pairs at 2.67 Å, half of the Cr–Fe pairs at 2.72 Å and none of the Cr–Cr pairs at 3.78 Å (1.8 μB on Cr)", "energy_meV_per_magnetic_atom": 25}]}, "structure": {"cell": {"a": 3.808, "c": 3.859}, "sites": [["Cr", "1a", 0, 0, 0], ["Fe", "2e", 0, 0.5, 0.5], ["Al", "1c", 0.5, 0.5, 0], ["C", "1b", 0, 0, 0.5]], "relaxed_in": "r²SCAN", "starting_structure": "a calculated one from the Alexandria database"}, "ground_state": {"method": "r²SCAN", "program": "dft", "energy_above_hull_meV_per_atom": 124}, "notes_on_the_results": {"notes": ["By their coarse meshes of k-points, the list's energies can be several meV off.", "The polarisation is averaged over about 0.1 eV, and is negative since it favours the minority spin.", "Spins are opposed in half of the Fe–Fe pairs at 2.69 Å and in all at 3.81 Å.", "This is the lowest state found from 15 collinear starts. The list's distances and energies, per Fe, are from rougher runs with fewer k-points, on the structure relaxed from parallel spins. The order that ends lowest has half of Fe–Fe at 2.67 Å, half of Cr–Fe at 2.72 Å and none of Cr–Cr at 3.78 Å opposed. With the two compared states relaxed and with the full k-points, this state lies 44 meV per Fe below parallel spins. The list leaves out further states, from +37 up."]}}